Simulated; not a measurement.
{"formula": "TiAl", "space_group": "Pmma", "property": "Bader charges", "method": {"name": "r²SCAN, with Bader's analysis of the density", "program": "our DFT code", "known_error": "In our tests on over 100 crystals, our DFT code's and VASP's mean charges of an element differed by 0.01 e in the median, and by about 0.3 e at most, in perchlorates, where our DFT code's match a calculation with all the electrons."}, "notes": ["A Bader charge is not an oxidation state: in a salt it's usually smaller, and in an alloy it also counts how the atoms share the space.", "Our own script averages the atoms' charges, and gives any maximum of the density on a bond between two like atoms of a non-metal or metalloid to those atoms.", "Electrons between the atoms, as in an electride, count as an atom's unless the density has a maximum there.", "The remaining notes are on the crystal's structure and ground state.", "r²SCAN can give a metal moments that are too large, or that the real one lacks, and can choose the wrong order."], "caution": "The crystal's structure or ground state is in some doubt; see the notes after the results.", "structure": {"cell": {"a": 4.564, "b": 2.884, "c": 4.914}, "sites": [["Ti", "2e", 0.25, 0, 0.162], ["Al", "2f", 0.25, 0.5, 0.659]], "relaxed_in": "r²SCAN", "starting_structure": "a calculated one from the Open Quantum Materials Database"}, "values": {"mean_charges_e": {"Ti": 0.73, "Al": -0.73}, "mean_basin_volumes_Å3": {"Ti": 13.2, "Al": 19.1}}, "ground_state": {"method": "r²SCAN", "program": "our DFT code", "energy_above_hull_meV_per_atom": 27, "magnetic_order": "antiferromagnetic"}, "notes_on_the_results": {"notes": ["The remaining notes are on the crystal's structure and ground state.", "The crystal lies 27 meV per atom above another structure of this formula, one from the Materials Project in space group P4/mmm."]}, "run_times": {"this_property": ["Our DFT code, r²SCAN single point with Bader charges (8 atoms, 1,872 k-points, spin-polarised): 42 s on 16 vCPUs (AMD EPYC)."]}}